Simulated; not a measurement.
{"formula": "Ba4RhSn", "space_group": "C2/c", "property": "electric field gradients and quadrupole couplings", "method": {"name": "r²SCAN", "program": "dft", "known_error": "In our tests on 74 crystals, none a known magnet or with a U, 83 quadrupole couplings lay typically 10% from the measured ones, but small ones can be far off, and in four salts with nearly degenerate d orbitals Fe's Mössbauer splittings were mostly 1.6 to 3 times too large."}, "notes": ["The gradients are for atoms at rest. Vzz is the tensor's principal value of largest size. A coupling is the size of eQVzz/h, for the isotope's tabulated quadrupole moment Q (Stone, IAEA, INDC(NDS)-0833, 2021). A site's number counts its element's sites in the structure's order.", "Spin–orbit coupling is left out, which can move the gradients at and beside Sn. In our tests it moved some heavy elements' by next to nothing, and Bi's in Bi₂Se₃ by over half.", "The gradients are those of the magnetic state, whose order, uneven filling of the orbitals or slight distortion can give a site a gradient or an asymmetry that the structure's symmetry forbids. Where it makes a site's atoms differ, the largest is given. An NQR line leaves out the hyperfine field of that order, which would split it."], "caution": "Some of these results are doubtful; see the notes after them.", "values": {"sites": {"Ba1": {"Vzz_1e21_V_per_m2": 6.71, "asymmetry": 0.61, "Vzz_axis": "at 34° to its shortest bond (to Rh)", "isotope": "137Ba", "quadrupole_coupling_size_MHz": 38.3, "highest_NQR_line_MHz": 20.3}, "Ba2": {"Vzz_1e21_V_per_m2": -6.62, "asymmetry": 0.49, "Vzz_axis": "at 12° to its shortest bond (to Rh)", "isotope": "137Ba", "quadrupole_coupling_size_MHz": 37.8, "highest_NQR_line_MHz": 19.6}, "Rh": {"Vzz_1e21_V_per_m2": -7.66, "asymmetry": 0.02}, "Sn": {"Vzz_1e21_V_per_m2": 10.7, "asymmetry": 0.34}}}, "structure": {"cell": {"a": 10.266, "b": 14.934, "c": 7.231, "beta": 119.18}, "sites": [["Ba", "8f", 0.1131, 0.166, 0.0756], ["Ba", "8f", 0.212, 0.4326, 0.3135], ["Rh", "4e", 0, 0.998, 0.25], ["Sn", "4e", 0, 0.6328, 0.25]], "relaxed_in": "r²SCAN", "starting_structure": "a calculated one from the Alexandria database"}, "ground_state": {"method": "r²SCAN", "program": "dft", "energy_above_hull_meV_per_atom": 61, "magnetic_order": "ferromagnetic", "kind_of_order_is_decided_in_this_method": false}, "notes_on_the_results": {"notes": ["At Rh and Sn, a coarser mesh of k-points may change the gradient by up to a quarter, or by 0.04 × 10²¹ V/m² where it is small.", "The remaining notes are on the crystal's structure and ground state.", "The magnetic order is undecided, since a rougher run with opposed spins, which are slight within the atomic spheres, ended near or below parallel spins and wasn't followed up. DFT often gives a metal weak moments that the real one lacks, so this one's may not be real."]}, "run_times": {"this_property": ["r²SCAN single point with electric field gradients, 2 runs (12 atoms, spin-polarised): 76 s (192 k-points) and 2.5 min (441 k-points) on 16 vCPUs (AMD EPYC)."]}}